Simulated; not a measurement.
{"formula": "Sr2CaPbS4", "space_group": "P2/m", "property": "effective masses", "method": {"name": "r²SCAN+rVV10 without spin–orbit coupling or phonons, as the bare bands' conductivity masses, averaged over each edge's carriers at 300 K", "program": "The DFT code and BoltzTraP2 26.3.1", "known_error": "Without spin–orbit coupling, masses in compounds of Tl, Pb, Bi, Po or At can be far off, and in our tests on two lead chalcogenides were about four times the measured ones or more."}, "notes": ["A carrier's mass is the harmonic mean over directions.", "The distance to the next band is the least at one k-point, among the states within 0.1 eV of the edge.", "Spin–orbit coupling on its heavy atoms can change the masses markedly.", "Coordinates of k are in the reciprocal axes of the conventional cell.", "The remaining notes are on the crystal's structure and ground state.", "The gap in r²SCAN+rVV10 is typically 20 to 30% too narrow, by our tests.", "With spin–orbit coupling a gap in r²SCAN+rVV10 is usually too narrow, so it needn't be nearer the real one than the gap without."], "caution": "Some of these results are doubtful; see the notes after them.", "structure": {"cell": {"a": 7.233, "b": 4.185, "c": 7.279, "beta": 109.42}, "sites": [["Sr", "1a", 0, 0, 0], ["Sr", "1f", 0, 0.5, 0.5], ["Ca", "1e", 0.5, 0.5, 0], ["Pb", "1g", 0.5, 0, 0.5], ["S", "2m", 0.2584, 0, 0.7596], ["S", "2n", 0.2534, 0.5, 0.2435]], "relaxed_in": "r²SCAN+rVV10", "starting_structure": "a calculated one from the Alexandria database"}, "values": {"electron_mass_mₑ": 0.49, "electron_masses_by_direction_mₑ": {"along b": 0.37, "along [101]": 0.4, "at 2° from [10−1]": 1.1}, "electron_density_of_states_mass_mₑ": 0.64, "effective_density_of_conduction_states_at_300_K_per_cm3": 1.3e+19, "conduction_bottom_at": "Γ", "distance_to_the_next_conduction_band_eV": 0.02, "hole_mass_mₑ": 0.76, "hole_masses_by_direction_mₑ": {"at 15° from [101]": 0.5, "along b": 0.69, "at 15° from [10−1]": 2.1}, "hole_density_of_states_mass_mₑ": 0.82, "effective_density_of_valence_states_at_300_K_per_cm3": 1.9e+19, "valence_top_at": "zone-boundary point k = (0, 0, 0.5)", "distance_to_the_next_valence_band_eV": 0.78}, "ground_state": {"method": "r²SCAN+rVV10", "program": "dft", "energy_above_hull_meV_per_atom": 25, "magnetic_order": "none"}, "notes_on_the_results": {"notes": ["With spin–orbit coupling the conduction bottom is at the zone-boundary point k = (0.5, 0, 0), so the electrons' masses may differ from these."]}, "run_times": {"this_property": ["r²SCAN+rVV10 single point with band energies, 2 runs (8 atoms, 48 k-points): 8 s (bands at 14 k-points) and 17 s (bands at 78 k-points) on 4 vCPUs (Intel Xeon).", "r²SCAN+rVV10 single point with band energies, 4 runs (8 atoms, 48 k-points): from 9 s (bands at 260 k-points) to 17 s (bands at 320 k-points) on 16 vCPUs, summing to 50 s.", "BoltzTraP2, band interpolation and Boltzmann transport (8 atoms, 3 bands, 602 irreducible k-points): 27 s on 4 vCPUs (AMD EPYC).", "Together these used 17 vCPU-minutes."]}}